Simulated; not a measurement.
{"formula": "Na3RuH7", "space_group": "P4_2/mnm", "property": "band gap", "method": {"name": "HSE06, without phonons or spin–orbit coupling, but for the values that name the coupling", "program": "dft"}, "notes": ["If this gap lies between the filled and the empty d levels of Ru, excitations within that shell can absorb light far below it.", "HSE06's band edges were sought on its k-mesh, at points where the ground state's bands lie at or near their edges, and where its own levels pointed to a narrower gap. So a place that symmetry doesn't fix is usually taken from those bands, and is only rough.", "Coordinates of k are in the reciprocal axes of the conventional cell."], "values": {"band_gap_eV": 4.0, "gap_type": "direct", "valence_top_at": "near k = (0, 0, 0.28)", "conduction_bottom_at": "near k = (0, 0, 0.28)", "least_direct_gap_eV": 4.0, "band_gap_with_spin_orbit_eV": 3.97}, "structure": {"cell": {"a": 9.477, "c": 5.244}, "sites": [["Na", "4f", 0.1158, 0.1158, 0], ["Na", "8i", 0.2003, 0.4663, 0], ["Ru", "4g", 0.2018, 0.7982, 0], ["H", "4g", 0.3248, 0.6752, 0], ["H", "8i", 0.0688, 0.6747, 0], ["H", "8j", 0.2577, 0.2577, 0.207], ["H", "8j", 0.3955, 0.3955, 0.3027]], "relaxed_in": "r²SCAN", "starting_structure": "a measured one, of the deuterated compound, from the Crystallography Open Database"}, "ground_state": {"method": "r²SCAN", "program": "dft", "energy_above_hull_meV_per_atom": 0, "band_gap_eV": 2.9, "magnetic_order": "none"}, "notes_on_the_results": {"notes": ["The valence bands are as high at A, to within 0.01 eV.", "The gap with spin–orbit coupling is HSE06's, less the 0.03 eV that the coupling takes from the gap in r²SCAN on this structure."], "on_the_method": {"known_error": "In our tests on 13 compounds of Ru, Rh or Os without moments, to which it gave under 2.3 eV, HSE06's gap was always wider than the measured one, by 0.35 eV on average."}}, "run_times": {"this_property": ["HSE06 single point with band energies (44 atoms, 45 k-points, bands at 8 k-points): 47 s on 16 vCPUs (AMD EPYC).", "r²SCAN+SOC single point with band energies (44 atoms, 24 k-points, with a search for the band edges over many further k-points): 18 s on 16 vCPUs (AMD EPYC).", "Together these used 17 vCPU-minutes.", "Of these, the runs added for a study of the band edges with spin–orbit coupling (methods run: r²SCAN+SOC) used 4.8 vCPU-minutes.", "A calculation may also rest on runs that weren't added for it."]}}